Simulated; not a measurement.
{"subject": "Diffusion of Pt along the Σ3 (111)[1-10] symmetric tilt boundary of Mo (bcc)", "series": ["Solutes and the host's own atoms diffusing along the Σ3 (111)[1-10] symmetric tilt boundary of Mo (bcc), in which the moving element changes", "Diffusion of Pt along grain boundaries of Mo (bcc), in which the boundary changes", "Diffusion of Pt along the Σ3 (111)[1-10] symmetric tilt boundary of metals, in which the host changes"], "method": "Plane-wave PAW r²SCAN, at a cutoff of 570 eV, with no spin–orbit coupling, zero-point energy, tunnelling or entropy. The periodic cell has 120 sites and one defect, 8.9 Å from its images. Its size is fixed, as are the atoms at its second boundary, 13.9 Å away. The perfect crystal's cell has 128 sites, and meshes that are about as dense. A learned potential proposed the defect's forms and the hops between them, some of several atoms at once, within about 4.5 Å of the boundary. An optimiser of ours then relaxed on r²SCAN's forces the forms that might be lowest, and the forms and saddles of the lowest routes, aiming at 0.03 eV/Å, on 6 k-points and with a Gaussian smearing of 0.25 eV. Those runs had no spin. Hops in which atoms pass from site to site in a ring round the cell were left out. Each relaxed hop was traced from end to end, in steps that move no atom by more than about 1 Å, so a short one may have no points but its ends and its top. No frequencies were calculated. Each energy is a single point on 30 k-points, with a search for lower electronic states, extrapolated from a smearing of 0.15 eV. There the program solves a few k-points and interpolates to the rest, and the search's trials take a coarser mesh. The other methods are such single points on r²SCAN's deciding structures, on 30 k-points, scaled to their own volume of Mo: PBEsol (330 eV, lengths × 0.9932) and RPBE (330 eV, lengths × 1.008). Lengths, charges and moments are r²SCAN's. A route is a chain of hops that carries Pt on without end, at least partly along the named direction, and its migration barrier is its highest point over that defect's lowest form. A guest and its vacancy or extra atom travel together, within about half the cell's width, so routes on which they part are left out. Each activation energy counts from the lowest state in its own cell, so where the boundary binds the mover it can have a higher one than the crystal and still carry more. An activation energy adds the cost of forming that defect from the lowest state of Pt in the same cell, with the host's atoms taken from or given to the perfect crystal.", "known_errors": "In random cases without a gap, a second search, twice as hard and on another potential, changed the easiest direction's value by 0.03 eV on average (2% of the mean value), and by over 0.1 eV in 4 of 32, and the other direction's by 0.02 eV on average (1% of the mean value), and by over 0.1 eV in 3 of 32. In tests, mostly of metals' grain boundaries, a new search in a cell of about twice the area changed the easiest direction's value by 0.15 eV on average (8% of the mean value), and by over 0.1 eV in 7 of 12, and the other direction's by 0.13 eV on average (6% of the mean value), and by over 0.1 eV in 3 of 11. One ordered boundary or interface at 0 K isn't a real one, which is more disordered and has many routes.", "lab_check": "This sort missed its lab check, of activation energies in metals. Differences between guests in one metal were off by 0.41 eV, or 148% of their measured size. Differences between metals' self-diffusion were off by 0.50 eV, or 54% of their measured size. Most guests' measurements are of the triple product, which includes segregation, and were compared with the route's top over the guest in the perfect crystal. The median of three of our higher-energy boundaries stood for a polycrystal. Each was taken in its easiest direction, though a real polycrystal needs the harder ones too.", "clean_boundary": {"method": "r²SCAN", "crystal": "bcc", "sigma": 3, "disorientation_deg": 60.0, "energy_J_m2": 2.026, "excess_volume_A": 0.26, "work_of_separation_J_m2": 4.41, "roomiest_hole_radius_A": 2.1, "roomiest_hole_radius_in_the_bulk_A": 1.76, "repeat_in_coincidence_cells": 1, "found_by": "A search of 2,861 trials on interatomic potentials, ranked by the learned PET-MAD, varied the grains' slide, the boundary's number of atoms and its repeat, at the crystal's composition. r²SCAN relaxed the lowest candidates, and this is the lowest of those that ended soundly, or the simplest that ties with it. Another form lies within 3% of its energy."}, "in_the_perfect_crystal": [{"defect": "Pt on a site", "searched": {"PET-MAD": {"starts": 5, "forms": 1}, "r²SCAN": {"forms": 1}}, "forms": [{"form": "A", "Pt": {"neighbours_A": {"Mo": [2.78, 2.78, 2.78, 2.78, 2.78, 2.78, 2.79, 2.79, 3.1, 3.1, 3.1, 3.1, 3.1, 3.1]}, "next_atom_beyond_those_A": 4.46, "Voronoi_volume_A3": 16.1, "from_the_nearest_Mo_site_A": 0.0, "Bader_charge_e": -1.36}, "over_the_lowest_form_eV": {"r²SCAN": 0.0}}], "lowest_form_over_the_lowest_state_of_Pt_here_eV": {"r²SCAN": 0.0, "PBEsol": 0.0, "RPBE": 0.0}}, {"defect": "Pt in place of Mo, with one Mo vacancy", "searched": {"PET-MAD": {"starts": 25, "forms": 5, "paths": 10}, "r²SCAN": {"forms": 3, "paths": 3}}, "forms": [{"form": "A", "Pt": {"neighbours_A": {"Mo": [2.73, 2.73, 2.73, 2.8, 2.8, 2.8, 2.85, 3.01, 3.01, 3.01, 3.19, 3.19, 3.19]}, "next_atom_beyond_those_A": 4.34, "Voronoi_volume_A3": 17.5, "from_the_nearest_Mo_site_A": 0.13, "Bader_charge_e": -1.3}, "emptiest_Mo_site_before_it_was_emptied": {"neighbours_A": {"Mo": [2.73, 2.73, 2.73, 2.73, 2.73, 2.73, 2.73, 2.73, 3.15, 3.15, 3.15, 3.15, 3.15, 3.15]}, "next_atom_beyond_those_A": 4.46, "Voronoi_volume_A3": 15.6}, "nearest_atom_to_that_site_now_A": 2.6, "Pt_to_that_A": 2.6, "over_the_lowest_form_eV": {"r²SCAN": 0.0}}, {"form": "B", "Pt": {"neighbours_A": {"Mo": [2.75, 2.75, 2.75, 2.75, 2.8, 2.8, 2.8, 2.8, 3.09, 3.09, 3.1, 3.1, 3.16]}, "next_atom_beyond_those_A": 4.4, "Voronoi_volume_A3": 16.4, "from_the_nearest_Mo_site_A": 0.04, "Bader_charge_e": -1.41}, "emptiest_Mo_site_before_it_was_emptied": {"neighbours_A": {"Mo": [2.73, 2.73, 2.73, 2.73, 2.73, 2.73, 2.73, 2.73, 3.15, 3.15, 3.15, 3.15, 3.15, 3.15]}, "next_atom_beyond_those_A": 4.46, "Voronoi_volume_A3": 15.6}, "nearest_atom_to_that_site_now_A": 2.71, "Pt_to_that_A": 3.11, "over_the_lowest_form_eV": {"r²SCAN": 0.5}}], "lowest_form_over_the_lowest_state_of_Pt_here_eV": {"r²SCAN": 2.43, "PBEsol": 2.38, "RPBE": 2.18}, "main_hops": [{"hop": 1, "between_forms": ["A", "A"], "atoms_that_move_A": [["Pt", 2.48]], "Pt_at_the_top": {"neighbours_A": {"Mo": [2.68, 2.68, 2.68, 2.68, 2.68, 2.68]}, "next_atom_beyond_those_A": 3.35, "Voronoi_volume_A3": 19.3, "Bader_charge_e": -1.11}, "top_over_its_two_ends_eV": {"r²SCAN": [0.9, 0.9]}, "top_over_the_lowest_form_eV": {"r²SCAN": 0.9}}, {"hop": 2, "between_forms": ["A", "B"], "atoms_that_move_A": [["Mo", 2.66]], "Mo_at_the_top": {"neighbours_A": {"Mo": [2.64, 2.64, 2.66, 2.66, 2.72], "Pt": [2.67]}, "next_atom_beyond_those_A": 3.26, "Voronoi_volume_A3": 19.2, "Bader_charge_e": 0.26}, "top_over_its_two_ends_eV": {"r²SCAN": [1.42, 0.91]}, "top_over_the_lowest_form_eV": {"r²SCAN": 1.42}}], "lowest_route_in_any_direction": {"hops_in_a_repeat": 5, "repeat_A": 2.74, "highest_hop": 2, "migration_barrier_eV": {"r²SCAN": 1.42, "PBEsol": 1.29, "RPBE": 1.25}}}, {"defect": "Pt as an interstitial, or on a site beside an interstitial Mo atom", "not_calculated": "The learned potential put this defect's forms, and any routes that it found, over 1 eV above another's."}], "at_the_boundary": [{"defect": "Pt on a site", "searched": {"PET-MAD": {"starts": 25, "forms": 9}, "r²SCAN": {"forms": 3}}, "forms": [{"form": "A", "Pt": {"height_A": 0.0, "neighbours_A": {"Mo": [2.8, 2.8, 2.85, 2.86, 2.86, 2.87, 2.94, 2.96, 3.11, 3.12, 3.18, 3.2, 3.25, 3.25]}, "next_atom_beyond_those_A": 4.45, "Voronoi_volume_A3": 18.3, "from_the_nearest_Mo_site_A": 0.01, "Bader_charge_e": -1.25}, "over_the_lowest_form_eV": {"r²SCAN": 0.0}}, {"form": "B", "Pt": {"height_A": 1.36, "neighbours_A": {"Mo": [2.51, 2.55, 2.66, 2.67, 2.67, 2.86, 2.91, 2.92, 2.94, 2.94, 3.0]}, "next_atom_beyond_those_A": 4.08, "Voronoi_volume_A3": 15.5, "from_the_nearest_Mo_site_A": 0.16, "Bader_charge_e": -1.52}, "over_the_lowest_form_eV": {"r²SCAN": 0.04}}], "lowest_form_over_the_lowest_state_of_Pt_here_eV": {"r²SCAN": 0.0, "PBEsol": 0.0, "RPBE": 0.0}}, {"defect": "Pt in place of Mo, with one Mo vacancy", "not_calculated": "The learned potential put this defect's forms, and any routes that it found, over 1 eV above another's."}, {"defect": "Pt as an interstitial, or on a site beside an interstitial Mo atom", "searched": {"PET-MAD": {"starts": 209, "forms": 62, "paths": 1080}, "r²SCAN": {"forms": 10, "paths": 7, "further_tops_looked_at": 12}}, "forms": [{"form": "A", "Pt": {"height_A": 2.7, "neighbours_A": {"Mo": [2.39, 2.39, 2.69, 2.69, 2.7, 2.82, 2.82, 2.86, 2.87, 2.91, 2.92]}, "next_atom_beyond_those_A": 3.86, "Voronoi_volume_A3": 14.4, "from_the_nearest_Mo_site_A": 0.79, "Bader_charge_e": -1.42}, "Mo_atom_farthest_off_a_site": {"height_A": 0.31, "neighbours_A": {"Pt": [2.39], "Mo": [2.46, 2.64, 2.65, 2.65, 2.79, 2.82, 2.84, 2.99, 3.0, 3.0]}, "next_atom_beyond_those_A": 3.52, "Voronoi_volume_A3": 14.6, "from_the_nearest_Mo_site_A": 1.62}, "Pt_to_that_A": 2.39, "host_atoms_well_off_their_sites": 4, "over_the_lowest_form_eV": {"r²SCAN": 0.0}}, {"form": "B", "Pt": {"height_A": 1.35, "neighbours_A": {"Mo": [2.56, 2.58, 2.66, 2.66, 2.67, 2.83, 2.93, 2.93, 2.94, 2.97, 2.99]}, "next_atom_beyond_those_A": 4.15, "Voronoi_volume_A3": 15.7, "from_the_nearest_Mo_site_A": 0.15, "Bader_charge_e": -1.54}, "Mo_atom_farthest_off_a_site": {"height_A": 0.12, "neighbours_A": {"Mo": [2.3, 2.37, 2.63, 2.67, 2.67, 2.76, 2.82, 2.94, 2.95, 2.97, 2.97]}, "next_atom_beyond_those_A": 3.67, "Voronoi_volume_A3": 14.2, "from_the_nearest_Mo_site_A": 1.8}, "Pt_to_that_A": 5.12, "host_atoms_well_off_their_sites": 1, "over_the_lowest_form_eV": {"r²SCAN": 0.07}}, {"form": "C", "Pt": {"height_A": 2.7, "neighbours_A": {"Mo": [2.69, 2.7, 2.71, 2.91, 2.93, 2.93, 2.94, 3.03, 3.04, 3.06, 3.1, 3.15, 3.21]}, "next_atom_beyond_those_A": 3.68, "Voronoi_volume_A3": 17.7, "from_the_nearest_Mo_site_A": 0.37, "Bader_charge_e": -1.22}, "Mo_atom_farthest_off_a_site": {"height_A": 0.4, "neighbours_A": {"Mo": [2.32, 2.52, 2.64, 2.67, 2.72, 2.76, 2.78, 2.87, 2.99, 3.02, 3.05]}, "next_atom_beyond_those_A": 3.38, "Voronoi_volume_A3": 14.6, "from_the_nearest_Mo_site_A": 1.54}, "Pt_to_that_A": 3.68, "host_atoms_well_off_their_sites": 4, "over_the_lowest_form_eV": {"r²SCAN": 0.18}}], "lowest_form_over_the_lowest_state_of_Pt_here_eV": {"r²SCAN": 1.01, "PBEsol": 1.0, "RPBE": 0.95}, "main_hops": [{"hop": 1, "between_forms": ["C", "A"], "atoms_that_move_A": [["Pt", 2.41], ["Mo", 2.39]], "Pt_at_the_top": {"height_A": 2.68, "neighbours_A": {"Mo": [2.49, 2.58, 2.6, 2.62, 2.65, 2.77, 2.78, 2.99, 3.08]}, "next_atom_beyond_those_A": 3.55, "Voronoi_volume_A3": 16.9, "Bader_charge_e": -1.24}, "top_over_its_two_ends_eV": {"r²SCAN": [0.75, 0.93]}, "top_over_the_lowest_form_eV": {"r²SCAN": 0.93}}, {"hop": 2, "between_forms": ["A", "C"], "atoms_that_move_A": [["Pt", 2.48], ["Mo", 2.39]], "Pt_at_the_top": {"height_A": 2.73, "neighbours_A": {"Mo": [2.48, 2.57, 2.6, 2.61, 2.65, 2.76, 2.79, 3.0, 3.07]}, "next_atom_beyond_those_A": 3.54, "Voronoi_volume_A3": 16.8, "Bader_charge_e": -1.24}, "top_over_its_two_ends_eV": {"r²SCAN": [0.93, 0.75]}, "top_over_the_lowest_form_eV": {"r²SCAN": 0.93}}], "lowest_route_along_[1-10]": {"hops_in_a_repeat": 2, "repeat_A": {"[1-10]": 2.23, "[11-2]": 3.86}, "highest_hop": 2, "migration_barrier_eV": {"r²SCAN": 0.93, "PBEsol": 1.03, "RPBE": 0.87}}, "lowest_route_along_[11-2]": {"hops_in_a_repeat": 2, "repeat_A": {"[1-10]": 2.23, "[11-2]": 3.86}, "highest_hop": 2, "migration_barrier_eV": {"r²SCAN": 0.93, "PBEsol": 1.03, "RPBE": 0.87}}}], "result": {"in the perfect crystal": {"carried_in_r²SCAN_by": "Pt in place of Mo, with one Mo vacancy", "activation_energy_eV": {"r²SCAN": 3.85, "PBEsol": 3.67, "RPBE": 3.43}}, "along [1-10]": {"carried_in_r²SCAN_by": "Pt as an interstitial, or on a site beside an interstitial Mo atom", "activation_energy_eV": {"r²SCAN": 1.94, "PBEsol": 2.03, "RPBE": 1.82}}, "along [11-2]": {"carried_in_r²SCAN_by": "Pt as an interstitial, or on a site beside an interstitial Mo atom", "activation_energy_eV": {"r²SCAN": 1.94, "PBEsol": 2.03, "RPBE": 1.82}}, "segregation_energy_eV_negative_if_bound": {"r²SCAN": -1.46, "PBEsol": -1.34, "RPBE": -1.33}, "easiest_top_over_the_lowest_state_in_the_perfect_crystal_eV": {"r²SCAN": 0.48, "PBEsol": 0.69, "RPBE": 0.49}, "easiest_direction_less_the_perfect_crystal_eV": {"r²SCAN": -1.91, "PBEsol": -1.64, "RPBE": -1.61}, "agreement": "The methods agree on the sign. In r²SCAN, PBEsol and RPBE the activation energy is lower along the boundary. They span 0.30 eV, or 16% of the largest.", "with_the_segregation_energy_counted": {"about": "That difference plus the segregation energy is the change in the activation energy of the flux of Pt, while it's dilute and in equilibrium with the perfect crystal. A strongly bound one soon fills its sites, and then gains less.", "easiest_direction_less_the_perfect_crystal_eV": {"r²SCAN": -3.37, "PBEsol": -2.98, "RPBE": -2.94}, "agreement": "The methods agree on the sign. In r²SCAN, PBEsol and RPBE that flux has a lower activation energy along the boundary. They span 0.43 eV, or 13% of the largest."}, "log10_rates": {"about": "The common logarithm of (kT/h) exp(−E/kT), per second, with that activation energy as E. The prefactor is assumed, and entropies and correlation are left out, so it may be off by a few powers of ten.", "at_100_C": {"easiest direction": {"r²SCAN": -13.3, "PBEsol": -14.5, "RPBE": -11.7, "spread": 2.8}, "perfect crystal": {"r²SCAN": -39.1, "PBEsol": -36.7, "RPBE": -33.4, "spread": 5.7}}, "at_400_C": {"easiest direction": {"r²SCAN": -1.4, "PBEsol": -2.1, "RPBE": -0.5, "spread": 1.6}, "perfect crystal": {"r²SCAN": -15.7, "PBEsol": -14.3, "RPBE": -12.5, "spread": 3.2}}}}, "structures": {"of": "Pt as an interstitial, or on a site beside an interstitial Mo atom, at the boundary, relaxed in r²SCAN", "cell_A": [[8.9117, 0.0, 0.0], [4.4559, 7.7178, 0.0], [0.0, 0.0, 27.8113]], "boundary_at_z_A": 13.91, "symbols": "Mo Mo Mo Mo Mo Mo Mo Mo Mo Mo Mo Mo Mo Mo Mo Mo Mo Mo Mo Mo Mo Mo Mo Mo Mo Mo Mo Mo Mo Mo Mo Mo Mo Mo Mo Mo Mo Mo Mo Mo Mo Mo Mo Mo Mo Mo Mo Mo Mo Mo Mo Mo Mo Mo Mo Mo Mo Mo Mo Mo Mo Mo Mo Mo Mo Mo Mo Mo Mo Mo Mo Mo Mo Mo Mo Mo Mo Mo Mo Mo Mo Mo Mo Mo Mo Mo Mo Mo Mo Mo Mo Mo Mo Mo Mo Mo Mo Mo Mo Mo Mo Mo Mo Mo Mo Mo Mo Mo Mo Mo Mo Mo Mo Mo Mo Mo Mo Mo Mo Mo Pt", "lowest_form_A": [[3.34, 1.93, 0.01], [1.06, 0.78, 1.22], [5.52, 3.34, 1.92], [5.62, 3.09, 25.91], [1.17, 0.51, 26.6], [5.57, 5.79, 0.01], [3.29, 4.64, 1.22], [7.74, 7.2, 1.92], [7.85, 6.95, 25.91], [3.4, 4.37, 26.6], [7.8, 1.93, 0.01], [5.51, 0.78, 1.22], [9.97, 3.34, 1.92], [10.08, 3.09, 25.91], [5.63, 0.51, 26.6], [10.03, 5.79, 0.01], [7.74, 4.64, 1.22], [12.2, 7.2, 1.92], [12.31, 6.95, 25.91], [7.85, 4.37, 26.6], [3.29, 2.06, 2.83], [1.06, 0.76, 3.77], [5.52, 3.34, 4.64], [3.29, 2.04, 5.55], [1.07, 0.75, 6.46], [5.52, 3.33, 7.35], [3.3, 2.03, 8.25], [1.07, 0.74, 9.15], [5.53, 3.32, 10.05], [3.3, 2.03, 10.95], [1.08, 0.72, 11.88], [5.54, 3.34, 12.75], [3.3, 2.02, 13.64], [5.54, 3.27, 15.38], [1.09, 0.71, 14.64], [3.25, 1.98, 16.58], [5.61, 3.14, 17.88], [1.16, 0.56, 18.58], [3.38, 1.84, 19.57], [5.62, 3.15, 20.48], [1.16, 0.53, 21.34], [3.38, 1.82, 22.28], [5.62, 3.11, 23.18], [1.17, 0.53, 24.05], [3.4, 1.8, 24.99], [5.52, 5.92, 2.83], [3.29, 4.62, 3.77], [7.75, 7.2, 4.64], [5.52, 5.9, 5.54], [3.3, 4.61, 6.46], [7.75, 7.18, 7.35], [5.53, 5.89, 8.25], [3.3, 4.6, 9.15], [7.75, 7.17, 10.04], [5.53, 5.88, 10.95], [3.31, 4.59, 11.88], [7.73, 7.14, 12.75], [5.54, 5.86, 13.71], [7.77, 7.13, 15.36], [3.31, 4.57, 14.64], [5.58, 5.78, 16.61], [7.84, 6.99, 17.86], [3.38, 4.41, 18.59], [5.61, 5.7, 19.51], [7.81, 6.96, 20.48], [3.4, 4.39, 21.34], [5.62, 5.67, 22.28], [7.84, 6.95, 23.18], [3.39, 4.38, 24.05], [5.63, 5.66, 25.0], [7.74, 2.06, 2.83], [5.52, 0.76, 3.76], [9.98, 3.34, 4.64], [7.75, 2.04, 5.55], [5.52, 0.75, 6.45], [9.98, 3.32, 7.35], [7.76, 2.03, 8.25], [5.53, 0.74, 9.13], [9.99, 3.31, 10.05], [7.77, 2.03, 10.95], [5.53, 0.73, 11.76], [9.99, 3.3, 12.77], [7.77, 2.02, 13.65], [10.0, 3.27, 15.37], [5.53, 0.73, 14.22], [7.91, 1.98, 16.61], [10.06, 3.14, 17.86], [5.62, 0.54, 19.0], [7.86, 1.84, 19.57], [10.07, 3.12, 20.45], [5.62, 0.53, 21.46], [7.86, 1.82, 22.28], [10.08, 3.1, 23.17], [5.62, 0.53, 24.07], [7.86, 1.8, 24.99], [9.97, 5.92, 2.83], [7.75, 4.62, 3.77], [12.2, 7.2, 4.64], [9.98, 5.9, 5.54], [7.75, 4.61, 6.46], [12.21, 7.18, 7.35], [9.98, 5.89, 8.25], [7.76, 4.6, 9.15], [12.22, 7.16, 10.04], [9.99, 5.87, 10.96], [7.76, 4.59, 11.88], [12.25, 7.14, 12.75], [9.99, 5.86, 13.66], [12.24, 7.13, 15.34], [7.78, 4.57, 14.64], [10.04, 5.66, 16.65], [12.29, 6.99, 17.85], [7.84, 4.41, 18.59], [10.07, 5.68, 19.58], [12.34, 6.95, 20.47], [7.84, 4.4, 21.34], [10.08, 5.66, 22.28], [12.32, 6.95, 23.18], [7.85, 4.38, 24.05], [10.08, 5.66, 24.99], [5.57, 0.62, 16.61]], "top_of_the_easiest_route_A": [[3.34, 1.93, 0.01], [1.06, 0.78, 1.22], [5.52, 3.34, 1.92], [5.62, 3.09, 25.91], [1.17, 0.51, 26.6], [5.57, 5.79, 0.01], [3.29, 4.64, 1.22], [7.74, 7.2, 1.92], [7.85, 6.95, 25.91], [3.4, 4.37, 26.6], [7.8, 1.93, 0.01], [5.51, 0.78, 1.22], [9.97, 3.34, 1.92], [10.08, 3.09, 25.91], [5.63, 0.51, 26.6], [10.03, 5.79, 0.01], [7.74, 4.64, 1.22], [12.2, 7.2, 1.92], [12.31, 6.95, 25.91], [7.85, 4.37, 26.6], [3.29, 2.06, 2.84], [1.06, 0.76, 3.77], [5.52, 3.33, 4.64], [3.29, 2.04, 5.55], [1.07, 0.75, 6.46], [5.52, 3.32, 7.36], [3.3, 2.02, 8.26], [1.07, 0.74, 9.15], [5.53, 3.3, 10.06], [3.3, 2.01, 10.98], [1.08, 0.73, 11.82], [5.53, 3.29, 12.77], [3.3, 2.01, 13.77], [5.61, 3.38, 15.35], [1.02, 0.68, 14.37], [1.84, 1.15, 16.61], [5.72, 3.27, 17.9], [1.09, 0.53, 18.86], [3.38, 1.86, 19.48], [5.62, 3.13, 20.46], [1.17, 0.55, 21.42], [3.4, 1.82, 22.26], [5.62, 3.1, 23.17], [1.17, 0.53, 24.06], [3.4, 1.8, 24.99], [5.52, 5.92, 2.84], [3.29, 4.62, 3.77], [7.75, 7.19, 4.64], [5.52, 5.9, 5.55], [3.3, 4.61, 6.46], [7.75, 7.18, 7.36], [5.52, 5.88, 8.26], [3.3, 4.59, 9.16], [7.76, 7.16, 10.05], [5.53, 5.86, 10.95], [3.3, 4.56, 11.89], [7.77, 7.14, 12.74], [5.52, 5.84, 13.66], [7.79, 7.03, 15.32], [3.32, 4.59, 14.66], [5.59, 5.85, 16.61], [7.85, 6.93, 17.89], [3.39, 4.43, 18.56], [5.6, 5.69, 19.57], [7.86, 6.98, 20.48], [3.39, 4.38, 21.34], [5.62, 5.67, 22.28], [7.86, 6.96, 23.18], [3.4, 4.39, 24.05], [5.62, 5.66, 24.99], [7.74, 2.06, 2.84], [5.52, 0.76, 3.77], [9.98, 3.33, 4.64], [7.75, 2.04, 5.55], [5.52, 0.75, 6.46], [9.98, 3.32, 7.36], [7.75, 2.02, 8.26], [5.53, 0.74, 9.15], [9.98, 3.31, 10.06], [7.75, 2.01, 10.96], [5.52, 0.73, 11.87], [10.0, 3.29, 12.76], [7.74, 2.02, 13.66], [9.93, 3.37, 15.35], [5.59, 0.69, 14.54], [7.82, 1.9, 16.62], [9.98, 3.26, 17.9], [5.67, 0.55, 18.67], [7.82, 1.86, 19.57], [10.08, 3.13, 20.48], [5.61, 0.55, 21.35], [7.84, 1.82, 22.28], [10.08, 3.11, 23.18], [5.62, 0.53, 24.06], [7.85, 1.8, 24.99], [9.97, 5.92, 2.84], [7.75, 4.62, 3.77], [12.2, 7.19, 4.64], [9.98, 5.9, 5.55], [7.75, 4.61, 6.46], [12.21, 7.18, 7.35], [9.98, 5.88, 8.25], [7.76, 4.59, 9.15], [12.2, 7.15, 10.06], [9.99, 5.86, 10.96], [7.77, 4.58, 11.88], [12.2, 7.12, 12.74], [10.02, 5.87, 13.68], [12.26, 7.15, 15.37], [7.77, 4.56, 14.62], [10.08, 5.84, 16.61], [12.31, 7.02, 17.86], [7.85, 4.46, 18.62], [10.1, 5.72, 19.54], [12.28, 6.95, 20.48], [7.85, 4.41, 21.35], [10.08, 5.68, 22.28], [12.3, 6.95, 23.17], [7.85, 4.39, 24.06], [10.08, 5.66, 24.99], [4.29, 1.54, 16.64]]}, "run_times": ["search for forms and paths on the learned potential PET-MAD, 20 runs (120 to 129 atoms): 2 to 3,586 s each on 8 vCPUs (AMD EPYC, Intel Xeon).", "search for forms and paths on the learned potential PET-MAD, 2 runs (119 to 121 atoms): 1,016 to 4,192 s each on 16 vCPUs (AMD EPYC).", "force constants on the learned potential PET-MAD, from which DFT's optimiser starts, 10 runs (120 to 121 atoms): 34 to 103 s each on 8 vCPUs (AMD EPYC, Intel Xeon).", "r²SCAN relaxations of forms, paths and saddles in the DFT code, 12 runs (120 to 121 atoms): 16 to 119 s each on one H100.", "r²SCAN single point, with a search for lower electronic states, in the DFT code, 12 runs (120 to 128 atoms): 40 to 71 s each on one H100.", "PBEsol stresses of the perfect crystal, for its lattice, in the DFT code (1 atoms): 5 s on 16 vCPUs (AMD EPYC).", "PBEsol single point, with a search for lower electronic states, in the DFT code, 9 runs (120 to 128 atoms): 20 to 35 s each on one H100.", "RPBE stresses of the perfect crystal, for its lattice, in the DFT code (1 atoms): 4 s on 16 vCPUs (AMD EPYC).", "RPBE single point, with a search for lower electronic states, in the DFT code, 9 runs (120 to 128 atoms): 17 to 25 s each on one H100.", "r²SCAN single point, with a search for lower electronic states, in the DFT code, 2 runs (120 to 128 atoms): 310 to 680 s each on 16 vCPUs (AMD EPYC).", "r²SCAN relaxations of forms, paths and saddles in the DFT code, 7 runs (127 to 128 atoms): 286 to 1,535 s each on 16 vCPUs (AMD EPYC 9755, Intel Xeon 6975P-C, Intel Xeon Platinum 8259CL).", "PBEsol single point, with a search for lower electronic states, in the DFT code (128 atoms): 200 s on 16 vCPUs (AMD EPYC).", "RPBE single point, with a search for lower electronic states, in the DFT code (128 atoms): 136 s on 16 vCPUs (AMD EPYC)."]}